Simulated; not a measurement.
{"formula": "Ba3SbN", "space_group": "P6_3/mmc", "property": "band gap", "method": {"name": "HSE06, without phonons or spin–orbit coupling, but for the values that name the coupling", "program": "dft", "known_error": "In our tests on 150 semiconductors to which it gave 1 to 4 eV, HSE06 missed the measured gap by 0.3 eV on average, and was up to about 1 eV too narrow in ionic ones."}, "notes": ["The change that spin–orbit coupling makes to the gap is from HSE06 made self-consistent with it.", "In our tests on 16 gaps under 4 eV, HSE06 with the coupling was 0.2 eV narrower than measured on average, and it can be 1 eV narrower in an ionic crystal."], "caution": "The crystal's structure or ground state is in some doubt; see the notes after the results.", "structure": {"cell": {"a": 7.529, "c": 6.626}, "sites": [["Ba", "6h", 0.8396, 0.6792, 0.25], ["Sb", "2c", "1/3", "2/3", 0.25], ["N", "2a", 0, 0, 0]], "relaxed_in": "r²SCAN+rVV10", "starting_structure": "a calculated one from the Materials Project"}, "values": {"band_gap_eV": 1.43, "gap_type": "direct", "valence_top_at": "Γ", "conduction_bottom_at": "Γ", "least_direct_gap_eV": 1.43, "band_gap_with_spin_orbit_eV": 1.3, "least_direct_gap_with_spin_orbit_eV": 1.3}, "ground_state": {"method": "r²SCAN+rVV10", "program": "dft", "energy_above_hull_meV_per_atom": 0, "band_gap_eV": 1.05, "band_gap_with_spin_orbit_eV": 0.96, "magnetic_order": "none"}, "notes_on_the_results": {"notes": ["The remaining notes are on the crystal's structure and ground state.", "Learned potentials relaxed some other structures of this formula and put them higher, and DFT didn't calculate them, so one may still be lower."]}, "run_times": {"this_property": ["HSE06 single point with band energies (10 atoms, 4×4×4 k-mesh, bands at 2 k-points): 1.7 min on 16 vCPUs (AMD EPYC).", "HSE06 single point (10 atoms, 3×3×3 k-mesh): 28 s on 16 vCPUs (AMD EPYC).", "HSE06+SOC single point (10 atoms, 3×3×3 k-mesh): 5.7 min on 16 vCPUs (AMD EPYC).", "Together these used 2.1 vCPU-hours."]}}